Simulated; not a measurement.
{"reaction": "[Pb(H₂O)₆]²⁺ + H₂PO₄⁻ ⇌ [Pb(H₂PO₄)(H₂O)₄]⁺ + 2 H₂O", "what": "Binding of H₂PO₄⁻, to give Pb(II) with 1 × phosphate, at a net charge of +1", "ligand": {"name": "phosphate", "as_a_neutral_molecule": "H₃PO₄", "SMILES_without_its_movable_protons,_and_with_its_donors_numbered": "[O-:1]P([O-:2])([O-:3])=[O:4]"}, "about": "An equilibrium in water at 25 °C and infinite dilution, of the sort that decides what wet etches, cleans and polishes dissolve and keep in solution. A complex here has one central atom, and is given in its lowest form found, with whatever number of bound waters that has. Ions and ligands are crossed to fill series, so many of these species would really precipitate, polymerise or react further, or form too slowly to be seen, and none of that is considered.", "series": ["Binding of H₂PO₄⁻, to give M(II) with 1 × phosphate, at a net charge of +1", "Binding of L, with a charge of −1, to give Pb(II) with 1 × L, at a net charge of +1", "Binding of H₂PO₄⁻, to give Pb(II) with n × phosphate, at a net charge of +2 − n"], "method": {"solvent": "There are two models of the water, both inside a continuum. The fuller one gives each solute 12 explicit outer waters, beyond any that are bound to its centre. The other has no outer waters. The continuum has no hydrogen bonds, and hydrates small or highly charged ions too weakly, so without outer waters a reaction that neutralises charge is often too favourable by many powers of ten.", "structures": "The learned potential OrbMol-v2, with a cheap continuum and corrections from DFT, searched the number of bound waters, the donors, the protons' places, the shape and the conformation. The lowest forms were then relaxed in B3LYP-D4 by PySCF, in C-PCM water with SMD's radii, with def2-SVP on H to F, def2-TZVP on heavier atoms (less the main groups' f functions), and diffuse functions on N, chalcogens and halogens. They were ranked by their free energy in ωB97M-V, the main method, less 8 kJ/mol for each bound water, which is our estimate of its gain from outer waters. The lowest was given outer waters, as were any close second and any likely form with one or two more bound waters, which may last only among outer ones. The lowest of those was then taken, by that method and the potential's vibrations, or by DFT's own where those were in doubt. It's used in every method. The model with no outer waters uses the form from which that cluster was begun, which needn't be its own lowest. Except under its clusters, a species is described below as it is with no outer waters.", "outer_waters": "The learned potential searched about 250 arrangements of the outer waters on that form, and B3LYP-D4 relaxed the whole of the likeliest cluster in which the solute keeps its protons and ligands. Its vibrations are from one-sided differences of DFT's forces, less the potential's estimate of their anharmonic error. A solute X has the chemical potential of X(H₂O)₁₂, less that of (H₂O)₁₂ at a twelfth of the liquid's concentration. One minimum so stands for the liquid's many arrangements. Bound waters may come off as it relaxes, which leaves more than 12 outer ones, and those further ones are subtracted at water's own chemical potential. The solute's conformation isn't searched again among the waters, so it may keep an inner hydrogen bond that they would really open. A free ligand, or an ion with only water's ligands, usually has the mean of two or three independent searches. Any CCSD(T) value with outer waters is ωB97M-V's, plus what CCSD(T) changes in the reaction without them, in which each proton is for this counted as H₃O⁺ less H₂O. There is none if a species has another form among the waters.", "free_energies": "All methods share the terms for nuclear motion: a rigid rotor with B3LYP-D4's unscaled harmonic vibrations, from differences of its forces, with Grimme's free-rotor entropy for modes under about 100 cm⁻¹. Small imaginary wavenumbers, which waters' nearly free turns often give, count as real. The terms include the spin's multiplicity and the symmetry number, which for a complex and its clusters is that of its donors on the nearest ideal polyhedron, halved if it's chiral and its ligand isn't. A linear complex has the whole molecule's, if that is larger. Other forms, conformers and orbital degeneracy aren't counted. Solutes are at 1 mol/L, and water is the pure liquid.", "energies": "Final energies are single points by PySCF, in the def2-TZVPD basis with density fitting, in SMD's continuum of water at 25 °C, with SMD18's radii for Br and I and at least 2 Å for each metal. Elements past Kr have def2's scalar-relativistic core potentials, and there is no other relativity, no spin–orbit coupling and no counterpoise correction. The second continuum is C-PCM, with 1.2 times the van der Waals radii (1.32 Å for H, and at least 2.4 Å for metals) and no surface tensions. The values in a vacuum are on the same structures. There most ions with two or more negative charges don't bind their last electrons, which only the basis holds in. CCSD(T) is a composite estimate of its basis limit in a vacuum, with ωB97M-V's solvation energy added: Hartree–Fock in quadruple zeta, MP2's correlation extrapolated from triple and quadruple zeta (both by PySCF), and Psi4's DLPNO-CCSD(T) less its local MP2 in triple zeta, with its normal cut-offs, but for a tight one on pairs and looser ones on triples. The bases are jun-cc-pV(n+d)Z for H, B to F and Al to Cl, cc-pwCVnZ for the d block, and aug-cc-pwCVnZ less its highest diffuse shell for the heavier p block, with core potentials from Cu on. The d block's outer cores and the heavier p block's d shells are correlated, and other cores are frozen. On 14 small reactions of ours, the local approximation was 0.014 eV (0.6% of their mean size) from canonical CCSD(T) on average, and at most 0.04 eV (3%), and bound every complex a little too weakly.", "water": "With outer waters, a water molecule's chemical potential is the step from (H₂O)₁₂ to (H₂O)₁₃, by the means of about 16 searches of each. Without them, it's that of one molecule in the continuum, at 55.34 mol/L.", "properties": "Charges, spins and Wiberg's bond orders are of ωB97M-V's orbitals in SMD, in intrinsic atomic orbitals that are built on the free atoms' Hartree–Fock orbitals. The frontier levels are that calculation's too, where the lowest empty one is often a diffuse state, and the dipole is about the centre of mass.", "tests": "Of 464 species that were searched again with twice the starts, 13 came out over 14 kJ/mol lower with outer waters, which is 2.5 powers of ten in a constant, and 13 as much higher. The largest fall was 25 kJ/mol. Of 925 searches of outer waters on ions that had several, 1 ended over 25 kJ/mol above their middle one, or the lower of two. Such a stray is left out, but wouldn't be noticed in a complex with a ligand, which nearly always has only one. In 189 reactions with no outer waters, ωB97M-V/def2-QZVPPD was 2.9 kJ/mol from the main method on average (4.2% of their free energies' mean size). In 189 reactions with no outer waters, ωB97M-V by Psi4 was 0.9 kJ/mol from the main method on average (1.3% of their free energies' mean size).", "runs": "The runs below include those on rival forms, whose warnings needn't apply to the forms that are used."}, "results": [{"model": "with 12 outer waters", "equation": "[Pb(H₂O)₆]²⁺ + H₂PO₄⁻ ⇌ [Pb(H₂PO₄)(H₂O)₄]⁺ + 2 H₂O", "known_error": "Against 553 binding constants that were measured, or follow from measured constants, ωB97M-V's values with 12 outer waters were 2.5 powers of ten off on average (50% of their mean size), with a mean error of +1.8. The other methods' average misses were: PBE0-D3(BJ) 3.3, r²SCAN-D4 2.9, CCSD(T) 2.5 (on 131). Between like-charged cases that differ only in the ion or the ligand, the 2741 changes were off by 67% of their measured mean size, and 92% of the 1754 of a power of ten or more had the right sign. Within one oxidation state, the 2708 changes were off by 67% of their measured mean size, and 92% of the 1736 of a power of ten or more had the right sign. The check of ωB97M-V, whose marks were 2 powers of ten, 50% and 85%, was missed. For the 270 with a ligand that we class, like this one, as binding by one donor, the mean error was +0.3, with a standard deviation of 1.9. For the 137 with this case's charges, the mean error was +1.3, with a standard deviation of 2.0. For the 24 with this ion, the mean error was +0.6, with a standard deviation of 2.6. For the 30 with this ligand, the mean error was −0.5, with a standard deviation of 2.0.", "scatter": "Independent searches of one solute's outer waters scatter by about 6 kJ/mol, which here is a standard deviation of about 1.4 in the value.", "log₁₀ K of binding": {"ωB97M-V": 1.9, "PBE0-D3(BJ)": 2.3, "r²SCAN-D4": 1.7}, "agreement": "The 3 methods agree in sign, and span 0.6, or 32% of ωB97M-V's value. They share the structures and the model of the water, whose errors aren't in that spread."}, {"model": "with no outer waters", "equation": "[Pb(H₂O)₆]²⁺ + H₂PO₄⁻ ⇌ [Pb(H₂PO₄)(H₂O)₄]⁺ + 2 H₂O", "known_error": "Against 553 binding constants that were measured, or follow from measured constants, ωB97M-V's values with no outer waters were 9.3 powers of ten off on average (185% of their mean size), with a mean error of +9.3. The other methods' average misses were: PBE0-D3(BJ) 10.0, r²SCAN-D4 10.1, LC-ωPBE-D3(BJ) 10.4, CCSD(T) 9.1 (on 188). Between like-charged cases that differ only in the ion or the ligand, the 2741 changes were off by 121% of their measured mean size, and 93% of the 1754 of a power of ten or more had the right sign. Within one oxidation state, the 2708 changes were off by 120% of their measured mean size, and 93% of the 1736 of a power of ten or more had the right sign. The check of ωB97M-V, whose marks were 2 powers of ten, 50% and 85%, was missed. For the 270 with a ligand that we class, like this one, as binding by one donor, the mean error was +6.9, with a standard deviation of 5.1. For the 137 with this case's charges, the mean error was +7.7, with a standard deviation of 4.2. For the 24 with this ion, the mean error was +7.2, with a standard deviation of 5.2. For the 30 with this ligand, the mean error was +6.5, with a standard deviation of 3.8.", "log₁₀ K of binding": {"ωB97M-V": 5.5, "PBE0-D3(BJ)": 6.4, "r²SCAN-D4": 5.7, "LC-ωPBE-D3(BJ)": 6.3, "CCSD(T)": 6.2}, "agreement": "The 5 methods agree in sign, and span 0.9, or 16% of ωB97M-V's value. They share the structures and the model of the water, whose errors aren't in that spread.", "in_another_continuum": {"ωB97M-V in C-PCM": 9.8}}], "free_energy's_parts_kJ_per_mol": {"ωB97M-V energy in a vacuum": -863.2, "ωB97M-V SMD solvation": 824.1, "B3LYP-D4 nuclear motion, with spin and symmetry": 7.8, "total with no outer waters": -31.3, "ωB97M-V change to the model with outer waters": 20.2, "total with 12 outer waters": -11.1}, "species": [{"species": "[Pb(H₂O)₆]²⁺", "spin": "singlet", "coordination_number": 6, "shape": "distorted pentagonal pyramidal", "bonds_to_the_centre": [{"donor": "H₂O", "B3LYP-D4_lengths_Å": [2.496, 2.624, 2.641, 2.651, 2.682, 2.748], "ωB97M-V_bond_orders": [0.26, 0.2, 0.2, 0.19, 0.18, 0.15]}], "ωB97M-V_charges_e": {"Pb": 1.35, "H₂O, on average": 0.11}, "most_positive_proton": {"on": "O", "ωB97M-V_charge_e": 0.43, "B3LYP-D4_bond_length_Å": 0.972}, "ωB97M-V_levels_eV": {"highest filled": -10.929, "lowest empty": 0.47}, "ωB97M-V_dipole_D": 7.43, "ωB97M-V_SMD_solvation_energy_kJ_per_mol": -942.1, "CCSD_T1_diagnostic": 0.0107, "B3LYP-D4_zero_point_energy_kJ_per_mol": 370.8, "symmetry_number": 5, "searched": {"relaxations by the learned potential": 264, "constitutions ranked by DFT": 13, "forms that DFT began to relax": 8}, "other_forms": [{"form": "[Pb(H₂O)₅]²⁺", "spin": "singlet", "shape": "square pyramidal", "donors": {"H₂O": 5}, "free_energy_above_it_with_no_outer_waters_kJ_per_mol": {"ωB97M-V": -4.6, "PBE0-D3(BJ)": -6.3, "r²SCAN-D4": -2.1, "LC-ωPBE-D3(BJ)": -7.9}}, {"form": "[Pb(H₂O)₄]²⁺", "spin": "singlet", "shape": "seesaw", "donors": {"H₂O": 4}, "free_energy_above_it_with_no_outer_waters_kJ_per_mol": {"ωB97M-V": -4.3, "PBE0-D3(BJ)": -5.6, "r²SCAN-D4": 0.9, "LC-ωPBE-D3(BJ)": -10.1}}, {"form": "[Pb(H₂O)₃]²⁺", "spin": "singlet", "shape": "trigonal pyramidal", "donors": {"H₂O": 3}, "free_energy_above_it_with_no_outer_waters_kJ_per_mol": {"ωB97M-V": -1.7, "PBE0-D3(BJ)": -2.8, "r²SCAN-D4": 7.3, "LC-ωPBE-D3(BJ)": -9.8}}], "forms_compared_with_outer_waters": {"about": "Each is from its own search, and as DFT left it. Their free energies are by ωB97M-V and the learned potential's vibrations, and are unsure by about 10 kJ/mol. ", "forms": [{"form": "[Pb(H₂O)₆]²⁺", "spin": "singlet", "shape": "pentagonal pyramidal", "donors": {"H₂O": 6}, "free_energy_kJ_per_mol": 0}, {"form": "[Pb(H₂O)₅]²⁺", "spin": "singlet", "shape": "square pyramidal", "donors": {"H₂O": 5}, "free_energy_kJ_per_mol": 2}, {"form": "[Pb(H₂O)₇]²⁺", "spin": "singlet", "shape": "pentagonal bipyramidal", "donors": {"H₂O": 7}, "free_energy_kJ_per_mol": 9}]}, "its_clusters_with_outer_waters": [{"hydrogen_bonds_given_to_the_outer_waters": 11, "hydrogen_bonds_taken_from_them": 6, "ωB97M-V_charge_on_them_e": 0.38, "B3LYP-D4_bonds_to_the_centre_Å": {"H₂O": [2.484, 2.65, 2.679, 2.708, 2.711, 2.745]}, "ωB97M-V_chemical_potential_less_that_with_no_outer_waters_kJ_per_mol": 3.3}, {"its_form_in_this_cluster": {"form": "[Pb(H₂O)₅]²⁺", "spin": "singlet", "shape": "square pyramidal", "donors": {"H₂O": 5}}, "hydrogen_bonds_given_to_the_outer_waters": 10, "hydrogen_bonds_taken_from_them": 4, "ωB97M-V_charge_on_them_e": 0.47, "B3LYP-D4_bonds_to_the_centre_Å": {"H₂O": [2.477, 2.546, 2.612, 2.627, 2.678]}, "ωB97M-V_chemical_potential_less_that_with_no_outer_waters_kJ_per_mol": 5.2}]}, {"species": "H₂PO₄⁻", "spin": "singlet", "the_ligands'_movable_protons_are_on": {"phosphoryl O": 2}, "most_positive_proton": {"on": "O", "ωB97M-V_charge_e": 0.425, "B3LYP-D4_bond_length_Å": 0.972}, "ωB97M-V_most_negative_donor's_charge_e": -1.15, "ωB97M-V_levels_eV": {"highest filled": -10.237, "lowest empty": 0.925}, "ωB97M-V_dipole_D": 7.3, "ωB97M-V_SMD_solvation_energy_kJ_per_mol": -314.3, "CCSD_T1_diagnostic": 0.0139, "B3LYP-D4_zero_point_energy_kJ_per_mol": 95.9, "symmetry_number": 1, "searched": {"relaxations by the learned potential": 176, "constitutions ranked by DFT": 1, "forms that DFT began to relax": 2}, "its_clusters_with_outer_waters": [{"hydrogen_bonds_given_to_the_outer_waters": 2, "hydrogen_bonds_taken_from_them": 7, "ωB97M-V_charge_on_them_e": -0.21, "ωB97M-V_chemical_potential_less_that_with_no_outer_waters_kJ_per_mol": -25.5}, {"hydrogen_bonds_given_to_the_outer_waters": 2, "hydrogen_bonds_taken_from_them": 8, "ωB97M-V_charge_on_them_e": -0.24, "ωB97M-V_chemical_potential_less_that_with_no_outer_waters_kJ_per_mol": -30.9}, {"hydrogen_bonds_given_to_the_outer_waters": 2, "hydrogen_bonds_taken_from_them": 6, "ωB97M-V_charge_on_them_e": -0.21, "ωB97M-V_chemical_potential_less_that_with_no_outer_waters_kJ_per_mol": -27.9}]}, {"species": "[Pb(H₂PO₄)(H₂O)₄]⁺", "spin": "singlet", "coordination_number": 5, "shape": "irregular, and nearest to square pyramidal", "opposite_each_other": ["H₂O and H₂O", "H₂O and H₂O"], "bonds_to_the_centre": [{"donor": "phosphoryl O of H₂PO₄", "B3LYP-D4_lengths_Å": [2.394], "ωB97M-V_bond_orders": [0.34]}, {"donor": "H₂O", "B3LYP-D4_lengths_Å": [2.608, 2.619, 2.629, 2.636], "ωB97M-V_bond_orders": [0.22, 0.2, 0.21, 0.2]}], "ωB97M-V_charges_e": {"Pb": 1.34, "H₂PO₄": -0.67, "H₂O, on average": 0.08}, "the_ligands'_movable_protons_are_on": {"phosphoryl O": 2}, "most_positive_proton": {"on": "O", "ωB97M-V_charge_e": 0.438, "B3LYP-D4_bond_length_Å": 0.973}, "ωB97M-V_levels_eV": {"highest filled": -10.685, "lowest empty": 0.587}, "ωB97M-V_dipole_D": 7.83, "ωB97M-V_SMD_solvation_energy_kJ_per_mol": -370.7, "CCSD_T1_diagnostic": 0.0127, "B3LYP-D4_zero_point_energy_kJ_per_mol": 351.4, "symmetry_number": 4, "searched": {"relaxations by the learned potential": 660, "constitutions ranked by DFT": 83, "forms that DFT began to relax": 14}, "other_forms": [{"form": "[Pb(H₂PO₄)(H₂O)₅]⁺", "spin": "singlet", "shape": "pentagonal pyramidal", "donors": {"phosphoryl O of H₂PO₄": 1, "H₂O": 5}, "the_ligands'_movable_protons_are_on": {"phosphoryl O": 2}, "free_energy_above_it_with_no_outer_waters_kJ_per_mol": {"ωB97M-V": 6.2, "PBE0-D3(BJ)": 9.6, "r²SCAN-D4": 4.0, "LC-ωPBE-D3(BJ)": 10.6}}, {"form": "[Pb(H₂PO₄)(H₂O)₃]⁺", "spin": "singlet", "shape": "seesaw", "donors": {"phosphoryl O of H₂PO₄": 1, "H₂O": 3}, "the_ligands'_movable_protons_are_on": {"phosphoryl O": 2}, "free_energy_above_it_with_no_outer_waters_kJ_per_mol": {"ωB97M-V": -5.3, "PBE0-D3(BJ)": -2.7, "r²SCAN-D4": -2.7, "LC-ωPBE-D3(BJ)": -6.2}}], "B3LYP-D4_harmonic_wavenumbers_cm⁻¹": "33 37 44 46 58 61 98 106 111 133 142 158 163 166 194 206 232 269 275 322 334 337 357 370 390 402 403 431 462 478 488 494 657 805 841 875 1004 1029 1075 1191 1566 1568 1583 1586 3330 3591 3743 3748 3748 3748 3802 3807 3826 3829", "B3LYP-D4_atoms_Å": "Pb 0.000 0.000 0.000; O 3.385 -0.690 1.977; P 2.272 -1.667 2.162; O 0.862 -1.205 1.880; O 2.455 -2.954 1.205; O 2.378 -2.224 3.655; O -0.508 1.485 2.097; O -1.913 -1.549 0.944; O 1.050 -2.126 -1.134; O 2.371 1.074 0.165; H 2.873 0.498 0.799; H -2.344 -2.082 0.256; H 0.025 1.123 2.824; H 1.629 -2.548 -0.465; H -0.185 2.394 1.981; H 2.838 0.995 -0.682; H -1.459 -2.194 1.513; H 1.638 -1.889 -1.869; H 1.680 -2.854 3.907; H 3.352 -3.329 1.195", "forms_compared_with_outer_waters": {"about": "Each is from its own search, and as DFT left it. Their free energies are by ωB97M-V and the learned potential's vibrations, and are unsure by about 10 kJ/mol. ", "forms": [{"form": "[Pb(H₂PO₄)(H₂O)₄]⁺", "spin": "singlet", "shape": "square pyramidal", "donors": {"phosphoryl O of H₂PO₄": 1, "H₂O": 4}, "the_ligands'_movable_protons_are_on": {"phosphoryl O": 2}, "free_energy_kJ_per_mol": 0}, {"form": "[Pb(H₂PO₄)(H₂O)₆]⁺", "spin": "singlet", "shape": "pentagonal bipyramidal", "donors": {"phosphoryl O of H₂PO₄": 1, "H₂O": 6}, "the_ligands'_movable_protons_are_on": {"phosphoryl O": 2}, "free_energy_kJ_per_mol": 22}]}, "its_clusters_with_outer_waters": [{"hydrogen_bonds_given_to_the_outer_waters": 7, "hydrogen_bonds_taken_from_them": 7, "ωB97M-V_charge_on_them_e": 0.21, "B3LYP-D4_bonds_to_the_centre_Å": {"phosphoryl O of H₂PO₄": [2.323], "H₂O": [2.512, 2.545, 2.773, 2.816]}, "ωB97M-V_chemical_potential_less_that_with_no_outer_waters_kJ_per_mol": -21.7}], "the_first_cluster's_B3LYP-D4_atoms_Å": "Pb 0.000 0.000 0.000; O 2.866 0.500 2.996; P 2.171 -0.802 2.688; O 0.797 -0.687 2.071; O 3.049 -1.659 1.662; O 2.067 -1.656 4.015; O -1.332 1.685 1.365; O -1.845 -1.455 0.890; O 1.308 -2.416 -0.378; O 2.153 1.743 0.505; H 2.453 1.475 1.401; H -2.656 -1.379 0.320; H -1.389 1.451 2.327; H 2.066 -2.299 0.233; H -0.789 2.513 1.347; H 2.795 1.299 -0.091; H -1.526 -2.395 0.868; H 1.689 -2.632 -1.243; H 1.312 -2.329 3.989; H 3.995 -1.895 1.975; O 5.625 0.537 2.983; H 5.855 0.901 2.095; H 4.642 0.594 3.024; O -0.591 -3.854 1.065; H 0.155 -3.492 0.539; H -0.319 -3.746 2.002; O -1.207 1.207 4.057; H -1.804 1.742 4.601; H -0.317 1.653 4.113; O 3.977 -0.026 -0.590; H 3.692 -0.673 0.087; H 3.968 -0.503 -1.433; O 0.507 3.691 1.427; H 0.483 4.603 1.099; H 1.183 3.216 0.895; O 1.173 2.479 3.935; H 0.991 3.015 3.136; H 1.812 1.791 3.633; O -1.988 -1.429 3.675; H -1.660 -0.534 3.916; H -2.050 -1.394 2.694; O 5.447 -2.106 2.496; H 5.663 -1.153 2.695; H 6.049 -2.368 1.783; O -3.758 1.715 0.062; H -2.888 1.763 0.528; H -3.687 2.343 -0.673; O -4.042 -0.922 -0.578; H -3.922 -1.051 -1.531; H -3.982 0.057 -0.437; O -0.011 -3.239 3.799; H -0.171 -3.895 4.494; H -0.768 -2.587 3.846; O 6.167 1.349 0.384; H 5.410 0.882 -0.041; H 6.008 2.290 0.217"}], "run_times": ["a search by a learned potential (OrbMol-v2, with a cheap continuum), with single points by B3LYP-D4 in C-PCM water in PySCF, 3 runs (3 to 25 atoms): 18 to 259 s each on 8 vCPUs (AMD EPYC).", "relaxation of the likeliest forms by B3LYP-D4 in C-PCM water, in PySCF, 6 runs (13 to 26 atoms): 110 to 1,372 s each on 8 vCPUs (AMD EPYC).", "a search by a learned potential (OrbMol-v2, with a cheap continuum), with single points and forces by B3LYP-D4 in C-PCM water in PySCF (22 atoms): 365 s on 8 vCPUs (AMD EPYC).", "relaxation of the likeliest forms by B3LYP-D4 in C-PCM water, in PySCF, 2 runs (3 to 7 atoms): 17 to 50 s each on 4 vCPUs (AMD EPYC).", "vibrations by B3LYP-D4 in C-PCM water, in PySCF, 5 runs (3 to 13 atoms): 5 to 364 s each on 4 vCPUs (AMD EPYC, Intel Xeon).", "def2-TZVPD single points in PySCF, in four functionals in SMD water, and in ωB97M-V also in C-PCM and a vacuum, 16 runs (3 to 23 atoms): 11 to 874 s each on 4 vCPUs (AMD EPYC, Intel Xeon).", "vibrations by B3LYP-D4 in C-PCM water, in PySCF, 5 runs (16 to 23 atoms): 172 to 621 s each on 16 vCPUs (AMD EPYC, Intel Xeon).", "a search for forms with more bound waters by a learned potential (OrbMol-v2, with a cheap continuum), with single points by B3LYP-D4 in C-PCM water in PySCF, 2 runs (22 to 26 atoms): 85 to 99 s each on 8 vCPUs (AMD EPYC).", "a search of outer waters by a learned potential (OrbMol-v2, with a cheap continuum), 12 runs (43 to 62 atoms): 512 to 1,205 s each on 32 vCPUs (AMD EPYC, Intel Xeon).", "relaxation with outer waters by B3LYP-D4 in C-PCM water, in PySCF, 11 runs (43 to 59 atoms): 320 to 1,600 s each on 16 vCPUs (AMD EPYC, Intel Xeon).", "def2-TZVPD single points in PySCF, in three functionals in SMD water, 7 runs (43 to 55 atoms): 411 to 994 s each on 16 vCPUs (AMD EPYC, Intel Xeon).", "def2-TZVPD single points in PySCF, in three functionals in SMD water, 5 runs (56 to 62 atoms): 743 to 1,558 s each on 32 vCPUs (AMD EPYC, Intel Xeon).", "vibrations with outer waters by B3LYP-D4 in C-PCM water, in PySCF, 10 runs (43 to 56 atoms): 1,238 to 2,159 s each on 32 vCPUs (AMD EPYC, Intel Xeon).", "a search by a learned potential (OrbMol-v2, with a cheap continuum), with single points by B3LYP-D4 in C-PCM water in PySCF (23 atoms): 296 s on 16 vCPUs (AMD EPYC).", "a search by a learned potential (OrbMol-v2, with a cheap continuum), with single points and forces by B3LYP-D4 in C-PCM water in PySCF, 2 runs (23 to 26 atoms): 345 to 634 s each on 16 vCPUs (AMD EPYC).", "relaxation with outer waters by B3LYP-D4 in C-PCM water, in PySCF (62 atoms): 715 s on 32 vCPUs (AMD EPYC)."]}